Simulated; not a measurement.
{"formula": "Li2TiSiO5", "space_group": "P4/nmm", "property": "Seebeck coefficient against doping and temperature", "of": {"carriers": "electrons"}, "method": {"name": "Boltzmann equation at a constant relaxation time, on HSE06's bands with spin–orbit coupling, as our own script fitted them to its levels and r²SCAN's", "program": "The DFT code and BoltzTraP2 26.3.1", "known_error": "In our only tests with gaps over 1 eV in r²SCAN, on three oxides and TiCoSb, whose gaps reach 2.2 eV, it fell short of all 14 measured coefficients, typically by a third."}, "notes": ["BoltzTraP2 interpolated the bands from 71 k-points that symmetry leaves distinct, and misses further points near the edges by about 1 meV.", "Each mass is that of one parabolic band with as many electrons and the same conductivity or Seebeck coefficient.", "The values without an axis are for grains of all orientations side by side.", "While one sign of carrier conducts, the coefficient depends on how the relaxation time changes with energy, and not on its length. The second set of values has scattering in proportion to the density of states, which in doped crystals missed measurements by more, nearly always falling short, and sometimes had the wrong sign.", "Doping only moves the Fermi level in the static crystal's bands, which is crude at 10²¹ per cm³. Phonon drag and polarons are left out, and whether the crystal can be so doped or so heated isn't calculated.", "The remaining notes are on the crystal's structure and ground state.", "In a wide-gap oxide of Ti, V, Nb, Ta, Mo or W, the gap in r²SCAN is typically 0 to 15% below the measured edge of absorption, by our tests."], "caution": "Some of these results are doubtful; see the notes after them.", "values": {"net_doping_per_cm3": [1e+18, 1e+19, 1e+20, 1e+21], "seebeck_coefficient_microvolt_per_K": {"300 K": [-668, -470, -276, -112], "600 K": [-762, -564, -366, -178], "900 K": [-804, -606, -408, -212]}, "seebeck_coefficient_with_scattering_by_density_of_states_microvolt_per_K": {"300 K": [-601, -403, -211, -51], "600 K": [-695, -496, -299, -113], "900 K": [-749, -551, -353, -160]}, "seebeck_coefficient_by_axis_microvolt_per_K": {"a": {"300 K": [-670, -472, -278, -115], "600 K": [-766, -568, -370, -182], "900 K": [-807, -609, -411, -215]}, "c": {"300 K": [-653, -455, -261, -87], "600 K": [-730, -532, -334, -140], "900 K": [-771, -573, -375, -177]}}, "conductivity_over_relaxation_time_1e18_per_ohm_m_s": {"300 K": [0.011, 0.11, 1.1, 9.5], "600 K": [0.008, 0.079, 0.78, 6.9], "900 K": [0.0055, 0.055, 0.55, 4.9]}, "conductivity_over_relaxation_time_by_axis_1e18_per_ohm_m_s": {"a": {"300 K": [0.015, 0.15, 1.5, 13], "600 K": [0.011, 0.11, 1.1, 9.3], "900 K": [0.0075, 0.075, 0.74, 6.8]}, "c": {"300 K": [0.0044, 0.044, 0.42, 3.2], "600 K": [0.0025, 0.025, 0.25, 2.0], "900 K": [0.0015, 0.015, 0.15, 1.2]}}, "fermi_level_above_the_conduction_band_bottom_eV": {"300 K": [-0.14, -0.08, -0.01, 0.08], "600 K": [-0.34, -0.22, -0.1, 0.03], "900 K": [-0.58, -0.4, -0.22, -0.03]}, "conductivity_mass_in_electron_masses": {"300 K": [2.5, 2.5, 2.5, 3.0], "600 K": [3.5, 3.5, 3.6, 4.1], "900 K": [5.1, 5.1, 5.2, 5.7]}, "seebeck_mass_in_electron_masses": {"300 K": [3.9, 3.9, 3.9, 4.1], "600 K": [4.0, 4.0, 4.0, 4.0], "900 K": [3.7, 3.7, 3.7, 3.5]}, "highest_power_factor_over_relaxation_time_1e10_W_per_m_K2_s": {"300 K": 12, "600 K": 22, "900 K": 22}, "doping_at_that_power_factor_per_cm3": {"300 K": 6e+20, "600 K": 1e+21, "900 K": 1e+21}, "seebeck_coefficient_at_that_power_factor_microvolt_per_K": {"300 K": -147, "600 K": -178, "900 K": -212}, "gap_of_these_bands_eV": 5.25}, "structure": {"origin_choice": 2, "cell": {"a": 6.426, "c": 4.394}, "sites": [["Li", "4d", 0, 0, 0], ["Ti", "2c", 0.25, 0.25, 0.4035], ["Si", "2b", 0.75, 0.25, 0.5], ["O", "2c", 0.25, 0.25, 0.792], ["O", "8i", 0.25, 0.5449, 0.2824]], "relaxed_in": "r²SCAN", "starting_structure": "a calculated one from the Materials Project"}, "ground_state": {"method": "r²SCAN", "program": "dft", "energy_above_hull_meV_per_atom": 0, "magnetic_order": "none"}, "notes_on_the_results": {"notes": ["The bands are r²SCAN's, corrected by a fit to HSE06's own levels at 39 k-points. Near the edges the fit misses a point that is left out of it by about 1 meV, on average.", "The bands have a gap of 5.25 eV, against a gap of 3.84 eV in r²SCAN with spin–orbit coupling.", "Within 0.3 eV of their bottom, the conduction bands have minima at M (one valley, shared by 2 bands). Valleys with a barrier of under 15 meV between them count as one.", "The highest power factor is sought among the dopings of 10¹⁷ to 10²¹ per cm³ that give the coefficient the carriers' own sign, and leave the Fermi level within 0.5 eV of the gap. At 600 and 900 K it is still rising at one of those limits."]}, "run_times": {"this_property": ["r²SCAN+SOC single point with band energies, 4 runs (18 atoms, 48 k-points): from 7 s (bands at 33 k-points) to 19 s (bands at 71 k-points) on 16 vCPUs, summing to 48 s.", "Gaussian-process model of a hybrid's correction to the bands, 3 runs: 1 to 2 s each on 4 vCPUs (AMD EPYC), summing to 5 s.", "HSE06+SOC single point with band energies, 2 runs (18 atoms, 36 k-points, light settings): 62 s (bands at 12 k-points) and 67 s (bands at 18 k-points) on 16 vCPUs (AMD EPYC).", "BoltzTraP2, band interpolation and Boltzmann transport (18 atoms, 13 bands, 71 irreducible k-points): 5 s on 4 vCPUs (AMD EPYC).", "BoltzTraP2, band interpolation and search for valleys (18 atoms, 13 bands, 71 irreducible k-points): 2 s on 4 vCPUs (AMD EPYC).", "Together these used 48 vCPU-minutes."]}}